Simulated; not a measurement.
{"series": "A free film of a compound in the phase monoclinic (P2₁/c) with (011) faces, 8 layers of cations thick, at its crystal's own lattice, with 3 × (HF taken up) on each face of the cell", "what_changes": "the compound", "about": "These values are gathered from the members' own records, and the series may have further members that aren't given here. A pair of members is compared in the methods that have both. The methods disagree on it if two put it in opposite orders, each by more than any stated margin, and it's otherwise too close to tell if one is within that margin. Signs are counted likewise. A percentage is null where the mean size is within the margin. Agreement between methods doesn't show that they're right.", "quantities": [{"quantity": "the mean surface energy of its two faces, against free HF at 0 K, in J/m²", "methods_and_checks": ["Single points, in VASP unless another code is named, on r²SCAN+rVV10 structures that the learned potential PET-MAD searched, at 0 K with static nuclei. One-shot HSE06 is HSE06's energy and levels on r²SCAN+rVV10's orbitals, without self-consistency. It hasn't been checked against measurements. A search with twice the effort, from another seed, found a lower form, by over 0.02 J/m², in 3 of 34 films with an ending or moved ions that keep their phase. The largest gain was 0.09 J/m², or 8% of their mean surface energy. The records give the forms so found, but a film with no such start may have missed as much."], "members": [{"member": "HfO2", "r²SCAN+rVV10": -0.853, "r²SCAN": -0.958, "PBEsol": -0.862, "LDA": -1.053, "one-shot HSE06": -0.858}, {"member": "ZrO2", "r²SCAN+rVV10": -0.868, "r²SCAN": -0.963, "PBEsol": -0.866, "LDA": -1.046, "one-shot HSE06": -0.87}, {"member": "Hf0.5Zr0.5O2", "r²SCAN+rVV10": -0.86, "r²SCAN": -0.961, "PBEsol": -0.864, "LDA": -1.049, "one-shot HSE06": -0.865}], "agreement": {"margin": 0.02, "all methods": {"on_each_member's_sign": {"agree": 3, "disagree": 0}, "on_each_pair's_order": {"agree": 0, "disagree": 0, "too_close_to_tell": 3}}, "r²SCAN against r²SCAN+rVV10": {"on_each_member's_sign": {"agree": 3, "disagree": 0}, "on_each_pair's_order": {"agree": 0, "disagree": 0, "too_close_to_tell": 3}, "mean_difference": -0.1, "mean_absolute_difference_as_percent_of_the_mean_size": 11.7, "mean_absolute_difference_in_changes_between_members_as_percent_of_their_mean_size": null}, "PBEsol against r²SCAN+rVV10": {"on_each_member's_sign": {"agree": 3, "disagree": 0}, "on_each_pair's_order": {"agree": 0, "disagree": 0, "too_close_to_tell": 3}, "mean_difference": -0.00367, "mean_absolute_difference_as_percent_of_the_mean_size": 0.6, "mean_absolute_difference_in_changes_between_members_as_percent_of_their_mean_size": null}, "LDA against r²SCAN+rVV10": {"on_each_member's_sign": {"agree": 3, "disagree": 0}, "on_each_pair's_order": {"agree": 0, "disagree": 0, "too_close_to_tell": 3}, "mean_difference": -0.189, "mean_absolute_difference_as_percent_of_the_mean_size": 22.0, "mean_absolute_difference_in_changes_between_members_as_percent_of_their_mean_size": null}, "one-shot HSE06 against r²SCAN+rVV10": {"on_each_member's_sign": {"agree": 3, "disagree": 0}, "on_each_pair's_order": {"agree": 0, "disagree": 0, "too_close_to_tell": 3}, "mean_difference": -0.004, "mean_absolute_difference_as_percent_of_the_mean_size": 0.5, "mean_absolute_difference_in_changes_between_members_as_percent_of_their_mean_size": null}}}, {"quantity": "the film's energy over the compound's usual crystal, against free HF at 0 K, in meV per cation", "methods_and_checks": ["Single points, in VASP unless another code is named, on r²SCAN+rVV10 structures that the learned potential PET-MAD searched, at 0 K with static nuclei. One-shot HSE06 is HSE06's energy and levels on r²SCAN+rVV10's orbitals, without self-consistency. It hasn't been checked against measurements. A search with twice the effort, from another seed, found a lower form, by over 0.02 J/m², in 3 of 34 films with an ending or moved ions that keep their phase. The largest gain was 0.09 J/m², or 8% of their mean surface energy. The records give the forms so found, but a film with no such start may have missed as much."], "members": [{"member": "HfO2", "r²SCAN+rVV10": -247.9, "r²SCAN": -278.7, "PBEsol": -250.7, "LDA": -306.3, "one-shot HSE06": -249.4}, {"member": "ZrO2", "r²SCAN+rVV10": -256.9, "r²SCAN": -285.0, "PBEsol": -256.2, "LDA": -309.4, "one-shot HSE06": -257.4}, {"member": "Hf0.5Zr0.5O2", "r²SCAN+rVV10": -252.4, "r²SCAN": -282.0, "PBEsol": -253.5, "LDA": -307.7, "one-shot HSE06": -253.7}], "agreement": {"margin": 3.0, "all methods": {"on_each_member's_sign": {"agree": 3, "disagree": 0}, "on_each_pair's_order": {"agree": 1, "disagree": 0, "too_close_to_tell": 2}}, "r²SCAN against r²SCAN+rVV10": {"on_each_member's_sign": {"agree": 3, "disagree": 0}, "on_each_pair's_order": {"agree": 2, "disagree": 0, "too_close_to_tell": 1}, "mean_difference": -29.5, "mean_absolute_difference_as_percent_of_the_mean_size": 11.7, "mean_absolute_difference_in_changes_between_members_as_percent_of_their_mean_size": 30.0}, "PBEsol against r²SCAN+rVV10": {"on_each_member's_sign": {"agree": 3, "disagree": 0}, "on_each_pair's_order": {"agree": 1, "disagree": 0, "too_close_to_tell": 2}, "mean_difference": -1.07, "mean_absolute_difference_as_percent_of_the_mean_size": 0.6, "mean_absolute_difference_in_changes_between_members_as_percent_of_their_mean_size": 38.9}, "LDA against r²SCAN+rVV10": {"on_each_member's_sign": {"agree": 3, "disagree": 0}, "on_each_pair's_order": {"agree": 1, "disagree": 0, "too_close_to_tell": 2}, "mean_difference": -55.4, "mean_absolute_difference_as_percent_of_the_mean_size": 21.9, "mean_absolute_difference_in_changes_between_members_as_percent_of_their_mean_size": 65.6}, "one-shot HSE06 against r²SCAN+rVV10": {"on_each_member's_sign": {"agree": 3, "disagree": 0}, "on_each_pair's_order": {"agree": 3, "disagree": 0}, "mean_difference": -1.1, "mean_absolute_difference_as_percent_of_the_mean_size": 0.4, "mean_absolute_difference_in_changes_between_members_as_percent_of_their_mean_size": 11.1}}}, {"quantity": "the film's gap, in eV", "methods_and_checks": ["Single points, in VASP unless another code is named, on r²SCAN+rVV10 structures that the learned potential PET-MAD searched, at 0 K with static nuclei. One-shot HSE06 is HSE06's energy and levels on r²SCAN+rVV10's orbitals, without self-consistency. The crystals' ionisation energies in HSE06, one-shot or self-consistent, against 9 from photoemission on oxides and GaN: 7% off on average (our mark is 10%), and 3 are too large in size; the changes between them are 71% off (mark 50%), and 24 of 27 go the right way. This missed our marks. A search with twice the effort, from another seed, found a lower form, by over 0.02 J/m², in 3 of 34 films with an ending or moved ions that keep their phase. The largest gain was 0.09 J/m², or 8% of their mean surface energy. The records give the forms so found, but a film with no such start may have missed as much. With hydrogen on the faces, the levels depend on which of several nearly tied arrangements is lowest. In 33 of our first 94 watered films with several forms, those within 0.1 eV of each other differed by over 0.5 eV in the vacuum's step, and by up to 1.9 eV, or 30% of an ionisation energy. One-shot gaps are wider than self-consistent ones by 10% in TiO2, 32% in CeO2, and within 5% of them in our other compounds that had both."], "members": [{"member": "HfO2", "r²SCAN+rVV10": 4.76, "one-shot HSE06": 5.98}, {"member": "ZrO2", "r²SCAN+rVV10": 4.44, "one-shot HSE06": 5.63}, {"member": "Hf0.5Zr0.5O2", "r²SCAN+rVV10": 4.48, "one-shot HSE06": 5.68}], "agreement": {"margin": 0.05, "one-shot HSE06 against r²SCAN+rVV10": {"on_each_member's_sign": {"agree": 3, "disagree": 0}, "on_each_pair's_order": {"agree": 2, "disagree": 0, "too_close_to_tell": 1}, "mean_difference": 1.2, "mean_absolute_difference_as_percent_of_the_mean_size": 26.4, "mean_absolute_difference_in_changes_between_members_as_percent_of_their_mean_size": 9.4}}}, {"quantity": "the crystal's ionisation energy through the film's faces, as their mean, in eV", "methods_and_checks": ["Single points, in VASP unless another code is named, on r²SCAN+rVV10 structures that the learned potential PET-MAD searched, at 0 K with static nuclei. One-shot HSE06 is HSE06's energy and levels on r²SCAN+rVV10's orbitals, without self-consistency. The crystals' ionisation energies in HSE06, one-shot or self-consistent, against 9 from photoemission on oxides and GaN: 7% off on average (our mark is 10%), and 3 are too large in size; the changes between them are 71% off (mark 50%), and 24 of 27 go the right way. This missed our marks. A search with twice the effort, from another seed, found a lower form, by over 0.02 J/m², in 3 of 34 films with an ending or moved ions that keep their phase. The largest gain was 0.09 J/m², or 8% of their mean surface energy. The records give the forms so found, but a film with no such start may have missed as much. With hydrogen on the faces, the levels depend on which of several nearly tied arrangements is lowest. In 33 of our first 94 watered films with several forms, those within 0.1 eV of each other differed by over 0.5 eV in the vacuum's step, and by up to 1.9 eV, or 30% of an ionisation energy. One-shot gaps are wider than self-consistent ones by 10% in TiO2, 32% in CeO2, and within 5% of them in our other compounds that had both."], "members": [{"member": "HfO2", "r²SCAN+rVV10": 7.83, "one-shot HSE06": 8.56}, {"member": "ZrO2", "r²SCAN+rVV10": 7.84, "one-shot HSE06": 8.57}, {"member": "Hf0.5Zr0.5O2", "r²SCAN+rVV10": 7.84, "one-shot HSE06": 8.57}], "agreement": {"margin": 0.05, "one-shot HSE06 against r²SCAN+rVV10": {"on_each_member's_sign": {"agree": 3, "disagree": 0}, "on_each_pair's_order": {"agree": 0, "disagree": 0, "too_close_to_tell": 3}, "mean_difference": 0.73, "mean_absolute_difference_as_percent_of_the_mean_size": 9.3, "mean_absolute_difference_in_changes_between_members_as_percent_of_their_mean_size": null}}}, {"quantity": "the energy of the change from the bare film, against free HF at 0 K, in eV for each (HF taken up)", "methods_and_checks": ["Single points, in VASP unless another code is named, on r²SCAN+rVV10 structures that the learned potential PET-MAD searched, at 0 K with static nuclei. One-shot HSE06 is HSE06's energy and levels on r²SCAN+rVV10's orbitals, without self-consistency. It hasn't been checked against measurements. A search with twice the effort, from another seed, found a lower form, by over 0.02 J/m², in 3 of 34 films with an ending or moved ions that keep their phase. The largest gain was 0.09 J/m², or 8% of their mean surface energy. The records give the forms so found, but a film with no such start may have missed as much."], "members": [{"member": "HfO2", "r²SCAN+rVV10": -2.199, "r²SCAN": -2.102, "PBEsol": -1.936, "LDA": -2.238, "one-shot HSE06": -1.917}, {"member": "ZrO2", "r²SCAN+rVV10": -2.107, "r²SCAN": -2.014, "PBEsol": -1.859, "LDA": -2.158, "one-shot HSE06": -1.859}, {"member": "Hf0.5Zr0.5O2", "r²SCAN+rVV10": -2.15, "r²SCAN": -2.055, "PBEsol": -1.895, "LDA": -2.195, "one-shot HSE06": -1.886}], "agreement": {"margin": 0.03, "all methods": {"on_each_member's_sign": {"agree": 3, "disagree": 0}, "on_each_pair's_order": {"agree": 2, "disagree": 0, "too_close_to_tell": 1}}, "r²SCAN against r²SCAN+rVV10": {"on_each_member's_sign": {"agree": 3, "disagree": 0}, "on_each_pair's_order": {"agree": 3, "disagree": 0}, "mean_difference": 0.095, "mean_absolute_difference_as_percent_of_the_mean_size": 4.4, "mean_absolute_difference_in_changes_between_members_as_percent_of_their_mean_size": 4.3}, "PBEsol against r²SCAN+rVV10": {"on_each_member's_sign": {"agree": 3, "disagree": 0}, "on_each_pair's_order": {"agree": 3, "disagree": 0}, "mean_difference": 0.255, "mean_absolute_difference_as_percent_of_the_mean_size": 11.9, "mean_absolute_difference_in_changes_between_members_as_percent_of_their_mean_size": 16.3}, "LDA against r²SCAN+rVV10": {"on_each_member's_sign": {"agree": 3, "disagree": 0}, "on_each_pair's_order": {"agree": 3, "disagree": 0}, "mean_difference": -0.045, "mean_absolute_difference_as_percent_of_the_mean_size": 2.1, "mean_absolute_difference_in_changes_between_members_as_percent_of_their_mean_size": 13.0}, "one-shot HSE06 against r²SCAN+rVV10": {"on_each_member's_sign": {"agree": 3, "disagree": 0}, "on_each_pair's_order": {"agree": 2, "disagree": 0, "too_close_to_tell": 1}, "mean_difference": 0.265, "mean_absolute_difference_as_percent_of_the_mean_size": 12.3, "mean_absolute_difference_in_changes_between_members_as_percent_of_their_mean_size": 37.0}}}, {"quantity": "the mean surface stress, in N/m", "methods_and_checks": ["Single points, in VASP unless another code is named, on r²SCAN+rVV10 structures that the learned potential PET-MAD searched, at 0 K with static nuclei. One-shot HSE06 is HSE06's energy and levels on r²SCAN+rVV10's orbitals, without self-consistency. It hasn't been checked against measurements. A search with twice the effort, from another seed, found a lower form, by over 0.02 J/m², in 3 of 34 films with an ending or moved ions that keep their phase. The largest gain was 0.09 J/m², or 8% of their mean surface energy. The records give the forms so found, but a film with no such start may have missed as much."], "members": [{"member": "HfO2", "r²SCAN+rVV10": -0.15}, {"member": "ZrO2", "r²SCAN+rVV10": -0.02}, {"member": "Hf0.5Zr0.5O2", "r²SCAN+rVV10": -0.09}]}]}